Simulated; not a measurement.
{"formula": "Ba2PuHfN4", "space_group": "P4mm", "property": "relaxed structure and formation energy", "method": {"name": "r²SCAN", "program": "dft", "known_error": "On compounds of Pa to Cm in our tests, with or without rVV10, it missed over 50 measured formation enthalpies by 0.07 to 0.08 eV per atom and 147 volumes by 2.2% on average."}, "notes": ["A learned potential took the relaxation's first steps, and DFT finished it. No distortion of lower symmetry was looked for, except any that an order of spins or orbitals brings, so the crystal may be unstable against one.", "The values with spin–orbit coupling rest on a further run, with no atom moved and the spins started along c. All the others leave it out. With Pa to Cm we haven't tested the coupling's effect on the formation energy against measurement, and it can differ much between functionals and between programs.", "The hull is built from a list of measured and predicted phases of these elements, in the same method. Most of those were relaxed by a learned potential and then loosely by DFT, which in a few left the potential's cell as it was.", "In our tests the cohesive energies of 22 transition metals missed by 0.4 eV per atom on average, and a compound carries its elements' errors in proportion.", "In our tests the cohesive energies of Th to Cm missed by up to 1 eV per atom.", "The density takes Pu's mass number as 244.", "A label such as Ba1 counts that element's sites, in the structure's order.", "Our list of phases has no other structure of this formula, so none was compared.", "A partly filled 5f shell has several states in r²SCAN, and a calculation can end in one that is up to 0.1 eV per atom above the lowest, with another gap and another ranking of the magnetic orders.", "The moments on plutonium are the spins alone, without the orbital moment, which opposes the spin and is usually as large or larger. The real moments on plutonium, and their order, may be quite different, or they may vanish.", "Plutonium has no stable isotope, so this crystal is radioactive.", "r²SCAN can choose the wrong magnetic order, or give one to a crystal that really has none."], "caution": "Some of these results are doubtful; see the notes after them.", "values": {"formation_energy_eV_per_atom": -1.361, "energy_above_hull_meV_per_atom": 25, "cohesive_energy_eV_per_atom": 5.46, "band_gap_eV": 0.26, "gap_is_direct": false, "least_direct_gap_eV": 0.48, "density_g_per_cm3": 8.19, "volume_Å3_per_atom": 19.09, "magnetic_order": "ferromagnetic", "kind_of_order_is_decided_in_this_method": false, "net_moment_μB_per_formula_unit": 4.0, "formation_energy_with_spin_orbit_eV_per_atom": -1.381, "band_gap_with_spin_orbit_eV": 0.22, "dimensions_of_bonding": 3, "is_polar": true, "nearest_neighbours_Å": {"Hf–N": 1.98, "Pu–N": 2.11, "Ba–N": 2.64}, "neighbours": {"Ba1": "9 N (1 at 2.91, 4 at 2.97 and 4 at 3.39 Å)", "Ba2": "5 N (1 at 2.64 and 4 at 2.99 Å) [BaN₅ square pyramid]", "Pu": "5 N (1 at 2.11 and 4 at 2.32 Å) and 4 Hf at 3.39 Å [PuN₅ square pyramid]", "Hf": "5 N (1 at 1.98 and 4 at 2.19 Å) and 4 Pu at 3.39 Å [HfN₅ square pyramid]", "N1": "1 Pu at 2.11 Å and 5 Ba (1 at 2.91 and 4 at 2.99 Å)", "N2": "1 Hf at 1.98 Å and 5 Ba (1 at 2.64 and 4 at 2.97 Å)", "N3": "2 Hf at 2.19 Å, 2 Pu at 2.32 Å and 2 Ba at 3.39 Å"}, "shortest_distances_of_other_pairs_Å": {"Ba–Hf": 3.59, "Ba–Pu": 3.65, "Ba–Ba": 3.94}, "lowest_mixture_of_other_formulas": [{"formula": "BaHfN2", "space_group": "P4/nmm", "share_of_atoms": 0.5, "formation_energy_eV_per_atom": -1.575, "structure_is_from": "the Materials Project"}, {"formula": "BaPuN2", "space_group": "P6_3/mmc", "share_of_atoms": 0.5, "formation_energy_eV_per_atom": -1.197, "structure_is_by_analogy": true}], "energy_above_that_mixture_meV_per_atom": 25}, "structure": {"cell": {"a": 4.199, "c": 8.66}, "sites": [["Ba", "1a", 0, 0, 0], ["Ba", "1b", 0.5, 0.5, 0.2999], ["Pu", "1a", 0, 0, 0.5788], ["Hf", "1b", 0.5, 0.5, 0.767], ["N", "1a", 0, 0, 0.3356], ["N", "1b", 0.5, 0.5, 0.9954], ["N", "2c", 0.5, 0, 0.6931]], "relaxed_in": "r²SCAN", "before_relaxation": {"source": "a calculated one from the Open Quantum Materials Database", "space_group": "P4mm", "cell": {"a": 4.167, "c": 8.721}, "sites": [["Ba", "1a", 0, 0, 0], ["Ba", "1b", 0.5, 0.5, 0.2978], ["Pu", "1a", 0, 0, 0.5746], ["Hf", "1b", 0.5, 0.5, 0.7597], ["N", "1a", 0, 0, 0.3306], ["N", "1b", 0.5, 0.5, 0.9874], ["N", "2c", 0.5, 0, 0.682]]}}, "notes_on_the_results": {"notes": ["Through its 9 N, Ba1 shares faces with 4 Ba, 1 Pu and 4 Hf, edges with 4 Ba, and corners with 4 Ba and 5 Pu. Through its 5 N, Ba2 shares edges with 8 Ba, and corners with 4 Ba (Ba–N–Ba 168°), 4 Pu and 1 Hf. Through its 5 N, Pu shares a face with 1 Ba, edges with 4 Hf, and corners with 9 Ba and 4 Pu (Pu–N–Pu 130°). Through its 5 N, Hf shares faces with 4 Ba, edges with 4 Pu, and corners with 1 Ba and 4 Hf (Hf–N–Hf 146°).", "The formation energy is relative to bcc Ba, distorted δ-Pu (not its usual form, antiferromagnetic in r²SCAN, unlike the real metal), hcp Hf and N₂ molecules.", "The magnetic order is undecided, since an order that lay near or below parallel spins in rougher runs has no final run on this structure.", "The gap depends on the magnetic order: on the k-points of the final runs in r²SCAN, an order with opposed spins at +3.4 meV per Pu has a gap about 0.3 eV wider than the given order's.", "A distortion to a lower symmetry strains the crystal by up to 0.7% and shifts atoms by up to 0.04 Å, which is averaged out in the structure that is given.", "The band gap is indirect, from a point near k = (0.5, 0.44, 0.5) to X. Both edges of the gap belong to the majority spin. The least direct gap within one spin lies at a point near k = (0.5, 0.41, 0.5). r²SCAN puts the filled 5f levels of plutonium too high and the empty ones too low, so the real gap may be much wider than r²SCAN's. Here k is in the reciprocal axes of the conventional cell.", "Spin–orbit coupling changes the gap by at most a third, and on average narrows the direct gaps by under a third of the least one, so the bands are taken not to be inverted by it."]}, "run_times": {"relaxation_and_ground_state": ["The learned potential PET-OMat, first guess at the structure, which DFT may not use (8 atoms): 10 s on 4 vCPUs (Intel Xeon).", "r²SCAN single point, 10 runs (spin-polarised): from 31 s (16 atoms, 147 k-points, light settings) to 2.1 min (8 atoms, 252 k-points) on 4 vCPUs, summing to 9.3 min.", "r²SCAN single point, 7 runs (spin-polarised): from 29 s (16 atoms, 150 k-points, light settings) to 1.9 min (32 atoms, 128 k-points, light settings) on 16 vCPUs (Intel Xeon), summing to 6.9 min.", "r²SCAN relaxation, 2 runs (spin-polarised): 79 s (8 atoms, 294 k-points, 9 steps) and 3.3 min (16 atoms, 64 k-points, 13 steps) on 16 vCPUs (Intel Xeon).", "r²SCAN single point with band energies (8 atoms, 252 k-points, bands at 176 k-points, spin-polarised): 43 s on 16 vCPUs (Intel Xeon).", "r²SCAN single point with band energies, 3 runs (8 atoms, spin-polarised): from 57 s (72 k-points, bands at 20 k-points) to 2.2 min (252 k-points, bands at 13 k-points) on 4 vCPUs (Intel Xeon), summing to 4.9 min.", "r²SCAN+SOC single point with band energies, 2 runs (8 atoms, 72 k-points): 53 s (bands at 20 k-points) and 66 s (with a search for the band edges over many further k-points) on 16 vCPUs.", "Together these used 4.7 vCPU-hours."]}}